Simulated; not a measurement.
{"formula": "ScPd4Ga", "space_group": "C2/m", "property": "relaxed structure and formation energy", "method": {"name": "r²SCAN", "program": "dft", "known_error": "On alloys and other crystals with few anions or none in our tests, it missed measured formation enthalpies by 0.05 eV per atom and volumes by 1.5% on average. Its competing phases and elements may have used any of our builds. Put on one zero, their energies agreed within 0.13 meV per atom in nine of ten, but about one magnetic run in fifty ended in another state."}, "notes": ["A learned potential took the relaxation's first steps, and DFT finished it. No distortion of lower symmetry was looked for, except any that an order of spins or orbitals brings, so the crystal may be unstable against one.", "The hull is built from a list of measured and predicted phases of these elements, in the same method. Most of those were relaxed by a learned potential and then loosely by DFT, which in a few left the potential's cell as it was.", "In our tests the cohesive energies of 22 transition metals missed by 0.4 eV per atom on average, and a compound carries its elements' errors in proportion.", "The states at the Fermi level are averaged over about 0.1 eV.", "A label such as Pd1 counts that element's sites, in the structure's order.", "The formation energy is relative to hcp Sc (ferromagnetic in r²SCAN, unlike the real metal; the moments lower that metal by about 40 meV per Sc atom), fcc Pd (ferromagnetic in r²SCAN, unlike the real metal; the moments lower that metal by about 10 meV per Pd atom) and α-Ga.", "Our list of phases has no other structure of this formula, so none was compared."], "values": {"formation_energy_eV_per_atom": -0.73, "energy_above_hull_meV_per_atom": 78, "cohesive_energy_eV_per_atom": 4.61, "band_gap_eV": 0.0, "states_at_fermi_level_per_eV_per_atom": 0.34, "unenhanced_sommerfeld_coefficient_mJ_per_K2_per_mol_of_atoms": 0.79, "density_g_per_cm3": 9.65, "volume_Å3_per_atom": 15.49, "magnetic_order": "none", "dimensions_of_bonding": 3, "is_polar": false, "nearest_neighbours_Å": {"Pd–Ga": 2.63, "Sc–Pd": 2.69}, "neighbours": {"Sc": "10 Pd (4 at 2.69, 4 at 2.77 and 2 at 3.06 Å), 2 Ga at 2.93 Å and 2 Sc at 3.49 Å", "Pd1": "2 Ga at 2.67 Å, 3 Sc (2 at 2.77 and 1 at 3.06 Å) and 7 Pd at 2.79 to 3.08 Å", "Pd2": "3 Ga (2 at 2.63 and 1 at 3.17 Å), 2 Sc at 2.69 Å and 7 Pd at 2.79 to 3.08 Å", "Ga": "10 Pd (4 at 2.63, 4 at 2.67 and 2 at 3.17 Å) and 2 Sc at 2.93 Å"}, "shortest_distances_of_other_pairs_Å": {"Ga–Ga": 3.49}, "lowest_mixture_of_other_formulas": [{"formula": "ScPd5Ga2", "space_group": "I4/mmm", "share_of_atoms": 0.667, "formation_energy_eV_per_atom": -0.779, "structure_is_by_analogy": true}, {"formula": "ScPd3", "space_group": "Pm-3m", "share_of_atoms": 0.333, "formation_energy_eV_per_atom": -0.867, "structure_is_from": "the Materials Project"}], "energy_above_that_mixture_meV_per_atom": 78}, "structure": {"cell": {"a": 9.594, "b": 3.486, "c": 5.865, "beta": 108.6}, "sites": [["Sc", "2a", 0, 0, 0], ["Pd", "4i", 0.3368, 0, 0.1804], ["Pd", "4i", 0.3487, 0, 0.6617], ["Ga", "2c", 0, 0, 0.5]], "relaxed_in": "r²SCAN", "before_relaxation": {"source": "a calculated one from the Alexandria database", "space_group": "C2/m", "cell": {"a": 9.614, "b": 3.537, "c": 5.911, "beta": 108.32}, "sites": [["Sc", "2a", 0, 0, 0], ["Pd", "4i", 0.3363, 0, 0.1792], ["Pd", "4i", 0.349, 0, 0.6613], ["Ga", "2c", 0, 0, 0.5]]}}, "notes_on_the_results": {"notes": ["No lower state came from starting with parallel spins."]}, "run_times": {"relaxation_and_ground_state": ["The learned potential PET-MAD, first guess at the structure, which DFT may not use (6 atoms): 11 s on 4 vCPUs (AMD EPYC).", "r²SCAN single point, 5 runs (6 atoms): from 9 s (392 k-points, light settings) to 21 s (972 k-points) on 4 vCPUs (AMD EPYC), summing to 66 s.", "r²SCAN relaxation, 2 runs (6 atoms): 11 s (480 k-points, 7 steps) and 14 s (972 k-points, 4 steps) on 16 vCPUs (AMD EPYC).", "r²SCAN single point with band energies (6 atoms, 525 k-points, bands at 614 k-points): 9 s on 16 vCPUs (AMD EPYC).", "Together these used 14 vCPU-minutes."]}}